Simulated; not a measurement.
{"formula": "Li4As2O7", "space_group": "P-1", "property": "dielectric response", "method": {"name": "r²SCAN perturbation theory, at 0 K", "program": "dft", "known_error": "In our tests against measurements, in r²SCAN, electronic permittivities of main-group and closed-shell compounds were typically 4% too high (65 crystals), and static ones under 20 were 4% off (85, mostly measured at room temperature)."}, "notes": ["The indices and the reflectance, at normal incidence, hold well below the gap and above the vibrations, and the polarisability is by Clausius and Mossotti's relation. A single permittivity is a mean over directions, and the single index and the reflectance follow from the mean electronic permittivity. The principal indices are listed lowest first, and the birefringence is their spread.", "Tensors have x along a and y in the plane of a and b, and a Born tensor is that of the atom at its site's listed position, with a row for each direction of the field. An element's sites are numbered in the structure's order.", "The listed frequencies are harmonic, at Γ and transverse, with each degenerate set given once. Stability away from Γ wasn't calculated.", "The remaining notes are on the crystal's structure and ground state.", "The gap in r²SCAN is typically 20 to 30% too narrow, by our tests."], "structure": {"cell": {"a": 5.272, "b": 7.855, "c": 8.142, "alpha": 63.48, "beta": 89.63, "gamma": 89.53}, "sites": [["Li", "2i", 0.1827, 0.3669, 0.0193], ["Li", "2i", 0.1898, 0.5245, 0.5963], ["Li", "2i", 0.3113, 0.2375, 0.4552], ["Li", "2i", 0.3145, 0.8173, 0.7463], ["As", "2i", 0.1821, 0.945, 0.3235], ["As", "2i", 0.3193, 0.6512, 0.1756], ["O", "2i", 0.1303, 0.052, 0.6528], ["O", "2i", 0.1786, 0.4944, 0.3702], ["O", "2i", 0.1923, 0.6374, 0.9935], ["O", "2i", 0.2459, 0.8821, 0.1443], ["O", "2i", 0.3108, 0.1618, 0.2495], ["O", "2i", 0.3234, 0.7793, 0.5123], ["O", "2i", 0.3682, 0.3776, 0.814]], "relaxed_in": "r²SCAN", "starting_structure": "a calculated one from the Materials Cloud three-dimensional crystals database, as copied in the data set Massive Atomic Diversity"}, "values": {"static_permittivity": 5.49, "electronic_permittivity": 2.62, "ionic_permittivity": 2.87, "refractive_index": 1.62, "principal_refractive_indices": [1.592, 1.608, 1.653], "birefringence": 0.061, "reflectance_below_the_gap": 0.056, "electronic_polarisability_Å3_per_formula_unit": 12.6, "static_permittivity_tensor": [[4.94, -0.11, -0.08], [-0.11, 6.53, 0.88], [-0.08, 0.88, 4.99]], "electronic_permittivity_tensor": [[2.59, -0.03, -0.02], [-0.03, 2.7, 0.06], [-0.02, 0.06, 2.56]], "born_charges_e": [{"site": "Li1", "mean": 1.08, "tensor": [[1.08, -0.04, -0.16], [-0.01, 1.13, -0.12], [0.11, 0.08, 1.02]]}, {"site": "Li2", "mean": 1.02, "tensor": [[1.07, -0.03, 0.14], [0.09, 0.93, -0.09], [-0.09, -0.04, 1.07]]}, {"site": "Li3", "mean": 1.03, "tensor": [[1.07, 0.12, -0.09], [-0.05, 1.11, 0.1], [0.1, -0.1, 0.91]]}, {"site": "Li4", "mean": 1.09, "tensor": [[1.09, -0.17, 0.11], [0.03, 0.94, 0.04], [-0.09, 0.03, 1.23]]}, {"site": "As1", "mean": 3.25, "tensor": [[3.13, -0.18, -0.22], [-0.22, 3.56, 0.71], [-0.14, 0.05, 3.05]]}, {"site": "As2", "mean": 3.25, "tensor": [[3.09, -0.15, -0.01], [-0.2, 3.58, -0.12], [-0.08, 0.52, 3.1]]}, {"site": "O1", "mean": -1.47, "tensor": [[-1.96, 0.14, 0.2], [0.22, -1.24, -0.11], [0.16, 0.05, -1.2]]}, {"site": "O2", "mean": -1.52, "tensor": [[-1.42, -0.08, 0.3], [-0.12, -1.42, 0.29], [0.34, 0.15, -1.73]]}, {"site": "O3", "mean": -1.56, "tensor": [[-1.4, -0.11, -0.2], [-0.19, -1.47, -0.24], [-0.31, -0.41, -1.81]]}, {"site": "O4", "mean": -1.64, "tensor": [[-0.94, 0.41, 0.15], [0.48, -2.7, -0.65], [0.18, -0.64, -1.29]]}, {"site": "O5", "mean": -1.55, "tensor": [[-1.41, -0.27, 0.14], [-0.31, -1.89, 0.17], [0.07, 0.24, -1.34]]}, {"site": "O6", "mean": -1.5, "tensor": [[-1.44, 0.16, -0.3], [0.05, -1.4, -0.02], [-0.29, 0.17, -1.68]]}, {"site": "O7", "mean": -1.48, "tensor": [[-1.98, 0.19, -0.05], [0.23, -1.15, 0.04], [0.04, -0.09, -1.32]]}], "infrared_active_frequencies_cm-1": [111, 136, 155, 177, 207, 238, 263, 280, 285, 303, 318, 328, 344, 364, 372, 378, 399, 406, 409, 433, 438, 462, 474, 480, 499, 510, 545, 563, 573, 774, 831, 841, 853, 874, 887, 899], "permittivity_that_each_adds": [0.02, 0.06, 0.02, 0.01, 0.01, 0.0, 0.02, 0.09, 0.28, 0.01, 0.08, 0.07, 0.03, 0.03, 0.04, 0.07, 0.01, 0.03, 0.62, 0.09, 0.28, 0.04, 0.21, 0.12, 0.01, 0.04, 0.15, 0.03, 0.0, 0.13, 0.1, 0.04, 0.01, 0.03, 0.09, 0.0], "other_optical_frequencies_cm-1": [96, 103, 110, 126, 131, 136, 190, 217, 242, 254, 274, 292, 309, 329, 334, 341, 361, 383, 389, 397, 398, 403, 422, 448, 457, 476, 506, 516, 540, 554, 570, 596, 777, 834, 852, 856, 874, 885, 887], "highest_polar_longitudinal_frequency_cm-1": 956}, "ground_state": {"method": "r²SCAN", "program": "dft", "energy_above_hull_meV_per_atom": 8, "magnetic_order": "none"}, "notes_on_the_results": {"notes": ["Of the 2.87 that the ions add to the mean permittivity, 0.62 comes from the vibration at 409 cm⁻¹ (kinetic energy 60% Li and 36% O), 0.28 from that at 438 cm⁻¹ (67% Li and 32% O) and 0.28 from that at 285 cm⁻¹ (81% O and 11% Li). The polar vibrations' mean frequency, weighted by what each adds and taken over inverse squares, is 394 cm⁻¹. That leaves out those under 155 cm⁻¹, which together add only 0.08.", "The lowest optical vibration's kinetic energy is 53% O and 41% As, and the highest one's 82% O and 17% As.", "The structure's symmetry forbids piezoelectricity."]}, "run_times": {"this_property": ["r²SCAN DFPT Γ-point phonons, permittivity and Born charges with their ground state (26 atoms, 36 k-points, further k-points of its own for the field's response): 6 s on one H100 GPU."]}}